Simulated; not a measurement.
{"material": "amorphous Hf₀.₉Tm₀.₁O₁.₉₅ on 4H-SiC", "family": "amorphous insulators on GaN and silicon carbide", "design": {"channel": "4H-SiC", "host": "Hf", "guest": "Tm", "share": 0.1, "nitrogen": 0}, "what": "one periodic stack of amorphous Hf₀.₉Tm₀.₁O₁.₉₅ and 4H-SiC(0001), with two interfaces", "formula": "Hf32Tm4C120H24O82Si120", "method": "Quenched from the melt with the learned potential PET-MAD, and partly relaxed in r²SCAN (our DFT code) with the channel's inner planes held. The barriers use this stack's line-up, HSE06 edges for the channel, and dielectric-dependent PBE0 edges for the vibrating glass. The channel is two mirrored halves, whose backs are capped with hydrogen and face each other across a gap.", "check_against_measurements": {"summary": "Barriers for holes were compared with 18 photoemission values from three groups, mostly of simple oxides on GaN. A change of insulator within one group's values was 0.63 eV off, against 1.03 eV for predicting no change, but among the metal oxides alone it was hardly better than predicting no change. Barriers for electrons failed the same check (1.6 eV off, no better than no change), and oxynitrides, the interface's own dipole and the other properties are unchecked.", "properties": {"barrier for holes": {"bar": "missed, with an error in a change of 0.63 eV, where 0.5 was allowed and predicting no change gives 1.03", "least_change_taken_as_resolved": "0.65 eV"}}, "failed": {"barrier for electrons": "an error in a change of 1.63 eV, against a bar of 0.50 and 1.60 for predicting no change"}}, "known_limit": "Against 12 measured cases on GaN and SiC, ten of this method's conduction edges were within about 0.8 eV, as often high as low. MgO's was about 3 eV too low, and that of an oxide of Al and Ti 1.5 eV too high. So a change in the barrier for electrons between insulators was no better than predicting none. Where our DFT code holds a lanthanide's 4f shell in the core, it uses pslibrary's PAW files with an added f projector. That projector was set by agreement with VASP, so a repeat in VASP isn't wholly independent.", "caveats": ["The learned potential treated Tm as Lu. DFT has Tm with its 4f shell in the core, so the edges leave out any 4f levels.", "By our own rule, a cell is partly crystallised if its cations' strongest Bragg peak is over half a perfect crystal's. Glassy ones have 0.15 to 0.4 of it, and some lie between.", "The hybrid's gaps of these glasses can miss those of real films by about 2 eV either way. Silica's is 9.9 eV against a measured 8.9 (Afanas'ev and Stesmans, 2000), and MgO's barriers on GaN are 2.3 eV for holes and 0.1 for electrons, against a measured 1.2 and 2.8 (Supardan and colleagues, 2019)."], "against_photoemission": "This very pair wasn't compared. In the check's HfO₂ on 4H-SiC, the insulator's conduction edge over the channel's valence edge is 0.23 eV above one group's measured value, and the barrier for holes is 0.57 eV above one group's measured value. This design may miss by another amount.", "quench_ps": 13.8, "partly_crystallised": false, "strongest_bragg_peak_of_the_cations": 0.318, "barriers_ev": {"electrons": 0.974, "holes": 2.011}, "r2scan_gap_at_one_k_point_ev": 3.038, "largest_force_left_ev_angstrom": 0.081, "structure_from_learned_potential": {"lattice_angstrom": [[9.228, 5.328, 0.0], [-9.228, 5.328, 0.0], [0.0, 0.0, 46.304]], "sites_fractional": [["Si", 0.999, 0.5024, 0.5915], ["Si", 0.1658, 0.8368, 0.5934], ["Si", 0.0014, 0.0005, 0.5919], ["Si", 0.164, 0.3339, 0.5915], ["Si", 0.3348, 0.6674, 0.5925], ["Si", 0.3345, 0.1682, 0.5918], ["Si", 0.4998, 0.4993, 0.5933], ["Si", 0.6666, 0.836, 0.5914], ["Si", 0.498, 0.998, 0.5907], ["Si", 0.6704, 0.3366, 0.5915], ["Si", 0.8319, 0.6677, 0.5916], ["Si", 0.8289, 0.1639, 0.592], ["C", 0.1672, 0.6692, 0.5792], ["C", 0.3321, 0.0005, 0.5785], ["C", 0.1671, 0.1679, 0.5785], ["C", 0.3334, 0.499, 0.579], ["C", 0.4999, 0.8327, 0.5777], ["C", 0.5021, 0.3351, 0.5786], ["C", 0.6647, 0.6672, 0.5789], ["C", 0.8344, 0.001, 0.5783], ["C", 0.6658, 0.1675, 0.5784], ["C", 0.834, 0.5026, 0.5779], ["C", 0.999, 0.8337, 0.5785], ["C", 0.9963, 0.333, 0.5786], ["Si", 0.1668, 0.6674, 0.538], ["Si", 0.3327, 0.9998, 0.5376], ["Si", 0.1668, 0.1669, 0.5376], ["Si", 0.3336, 0.4998, 0.5379], ["Si", 0.4998, 0.8328, 0.5373], ["Si", 0.5003, 0.3338, 0.5377], ["Si", 0.6659, 0.6666, 0.5377], ["Si", 0.8336, 0.0001, 0.5374], ["Si", 0.6666, 0.167, 0.5375], ["Si", 0.8335, 0.5005, 0.5372], ["Si", 0.9999, 0.8334, 0.5376], ["Si", 0.9992, 0.3332, 0.5376], ["C", 0.1667, 0.5, 0.524], ["C", 0.3333, 0.8333, 0.524], ["C", 0.1667, 1.0, 0.524], ["C", 0.3333, 0.3333, 0.524], ["C", 0.5, 0.6667, 0.524], ["C", 0.5, 0.1667, 0.524], ["C", 0.6667, 0.5, 0.524], ["C", 0.8333, 0.8333, 0.524], ["C", 0.6667, 1.0, 0.524], ["C", 0.8333, 0.3333, 0.524], ["C", 0.0, 0.6667, 0.524], ["C", 0.0, 0.1667, 0.524], ["Si", 0.1667, 0.5, 0.4831], ["Si", 0.3333, 0.8333, 0.4831], ["Si", 0.1667, 1.0, 0.4831], ["Si", 0.3333, 0.3333, 0.4831], ["Si", 0.5, 0.6667, 0.4831], ["Si", 0.5, 0.1667, 0.4831], ["Si", 0.6667, 0.5, 0.4831], ["Si", 0.8333, 0.8333, 0.4831], ["Si", 0.6667, 1.0, 0.4831], ["Si", 0.8333, 0.3333, 0.4831], ["Si", 0.0, 0.6667, 0.4831], ["Si", 0.0, 0.1667, 0.4831], ["C", 0.1667, 0.6667, 0.4695], ["C", 0.3333, 0.0, 0.4695], ["C", 0.1667, 0.1667, 0.4695], ["C", 0.3333, 0.5, 0.4695], ["C", 0.5, 0.8333, 0.4695], ["C", 0.5, 0.3333, 0.4695], ["C", 0.6667, 0.6667, 0.4695], ["C", 0.8333, 0.0, 0.4695], ["C", 0.6667, 0.1667, 0.4695], ["C", 0.8333, 0.5, 0.4695], ["C", 0.0, 0.8333, 0.4695], ["C", 0.0, 0.3333, 0.4695], ["Si", 0.1667, 0.6667, 0.4287], ["Si", 0.3333, 0.0, 0.4287], ["Si", 0.1667, 0.1667, 0.4287], ["Si", 0.3333, 0.5, 0.4287], ["Si", 0.5, 0.8333, 0.4287], ["Si", 0.5, 0.3333, 0.4287], ["Si", 0.6667, 0.6667, 0.4287], ["Si", 0.8333, 0.0, 0.4287], ["Si", 0.6667, 0.1667, 0.4287], ["Si", 0.8333, 0.5, 0.4287], ["Si", 0.0, 0.8333, 0.4287], ["Si", 0.0, 0.3333, 0.4287], ["C", 1.0, 0.5, 0.4152], ["C", 0.1667, 0.8333, 0.4152], ["C", 0.0, 0.0, 0.4152], ["C", 0.1667, 0.3333, 0.4152], ["C", 0.3333, 0.6667, 0.4152], ["C", 0.3333, 0.1667, 0.4152], ["C", 0.5, 0.5, 0.4152], ["C", 0.6667, 0.8333, 0.4152], ["C", 0.5, 1.0, 0.4152], ["C", 0.6667, 0.3333, 0.4152], ["C", 0.8333, 0.6667, 0.4152], ["C", 0.8333, 0.1667, 0.4152], ["Si", 1.0, 0.5, 0.3743], ["Si", 0.1667, 0.8333, 0.3743], ["Si", 0.0, 0.0, 0.3743], ["Si", 0.1667, 0.3333, 0.3743], ["Si", 0.3333, 0.6667, 0.3743], ["Si", 0.3333, 0.1667, 0.3743], ["Si", 0.5, 0.5, 0.3743], ["Si", 0.6667, 0.8333, 0.3743], ["Si", 0.5, 1.0, 0.3743], ["Si", 0.6667, 0.3333, 0.3743], ["Si", 0.8333, 0.6667, 0.3743], ["Si", 0.8333, 0.1667, 0.3743], ["C", 0.1667, 0.6667, 0.3607], ["C", 0.3333, 0.0, 0.3607], ["C", 0.1667, 0.1667, 0.3607], ["C", 0.3333, 0.5, 0.3607], ["C", 0.5, 0.8333, 0.3607], ["C", 0.5, 0.3333, 0.3607], ["C", 0.6667, 0.6667, 0.3607], ["C", 0.8333, 0.0, 0.3607], ["C", 0.6667, 0.1667, 0.3607], ["C", 0.8333, 0.5, 0.3607], ["C", 0.0, 0.8333, 0.3607], ["C", 0.0, 0.3333, 0.3607], ["H", 0.1667, 0.6667, 0.3376], ["H", 0.3333, 0.0, 0.3376], ["H", 0.1667, 0.1667, 0.3376], ["H", 0.3333, 0.5, 0.3376], ["H", 0.5, 0.8333, 0.3376], ["H", 0.5, 0.3333, 0.3376], ["H", 0.6667, 0.6667, 0.3376], ["H", 0.8333, 0.0, 0.3376], ["H", 0.6667, 0.1667, 0.3376], ["H", 0.8333, 0.5, 0.3376], ["H", 0.0, 0.8333, 0.3376], ["H", 0.0, 0.3333, 0.3376], ["Si", 0.9996, 0.5025, 1.0], ["Si", 0.1684, 0.8381, 0.0003], ["Si", 0.9992, 0.9991, 0.0], ["Si", 0.163, 0.3304, 1.0], ["Si", 0.3329, 0.6668, 0.0009], ["Si", 0.3358, 0.1705, 0.0012], ["Si", 0.4997, 0.4989, 0.9986], ["Si", 0.663, 0.8333, 0.9991], ["Si", 0.4945, 0.9979, 0.0022], ["Si", 0.6725, 0.334, 0.9991], ["Si", 0.8315, 0.6656, 0.0006], ["Si", 0.8282, 0.1623, 0.9997], ["C", 0.1662, 0.6692, 0.0134], ["C", 0.3315, 0.0018, 0.0148], ["C", 0.1654, 0.1661, 0.0134], ["C", 0.3316, 0.4972, 0.013], ["C", 0.4985, 0.8328, 0.0143], ["C", 0.5045, 0.3357, 0.0131], ["C", 0.6644, 0.6669, 0.0127], ["C", 0.8326, 0.9985, 0.0132], ["C", 0.6647, 0.1645, 0.0136], ["C", 0.8342, 0.5012, 0.0139], ["C", 0.9995, 0.8338, 0.0135], ["C", 0.9964, 0.3321, 0.0129], ["Si", 0.1664, 0.6672, 0.0543], ["Si", 0.3328, 0.0001, 0.055], ["Si", 0.1662, 0.1666, 0.0544], ["Si", 0.3331, 0.4992, 0.0541], ["Si", 0.5, 0.8331, 0.0547], ["Si", 0.5013, 0.3342, 0.0541], ["Si", 0.6659, 0.6666, 0.0539], ["Si", 0.8332, 0.9996, 0.0542], ["Si", 0.6666, 0.1666, 0.0544], ["Si", 0.8334, 0.5001, 0.0544], ["Si", 0.9999, 0.8335, 0.0544], ["Si", 0.9992, 0.3331, 0.0541], ["C", 0.1667, 0.5, 0.0679], ["C", 0.3333, 0.8333, 0.0679], ["C", 0.1667, 1.0, 0.0679], ["C", 0.3333, 0.3333, 0.0679], ["C", 0.5, 0.6667, 0.0679], ["C", 0.5, 0.1667, 0.0679], ["C", 0.6667, 0.5, 0.0679], ["C", 0.8333, 0.8333, 0.0679], ["C", 0.6667, 1.0, 0.0679], ["C", 0.8333, 0.3333, 0.0679], ["C", 0.0, 0.6667, 0.0679], ["C", 0.0, 0.1667, 0.0679], ["Si", 0.1667, 0.5, 0.1088], ["Si", 0.3333, 0.8333, 0.1088], ["Si", 0.1667, 1.0, 0.1088], ["Si", 0.3333, 0.3333, 0.1088], ["Si", 0.5, 0.6667, 0.1088], ["Si", 0.5, 0.1667, 0.1088], ["Si", 0.6667, 0.5, 0.1088], ["Si", 0.8333, 0.8333, 0.1088], ["Si", 0.6667, 1.0, 0.1088], ["Si", 0.8333, 0.3333, 0.1088], ["Si", 0.0, 0.6667, 0.1088], ["Si", 0.0, 0.1667, 0.1088], ["C", 0.1667, 0.6667, 0.1224], ["C", 0.3333, 0.0, 0.1224], ["C", 0.1667, 0.1667, 0.1224], ["C", 0.3333, 0.5, 0.1224], ["C", 0.5, 0.8333, 0.1224], ["C", 0.5, 0.3333, 0.1224], ["C", 0.6667, 0.6667, 0.1224], ["C", 0.8333, 0.0, 0.1224], ["C", 0.6667, 0.1667, 0.1224], ["C", 0.8333, 0.5, 0.1224], ["C", 0.0, 0.8333, 0.1224], ["C", 0.0, 0.3333, 0.1224], ["Si", 0.1667, 0.6667, 0.1631], ["Si", 0.3333, 0.0, 0.1631], ["Si", 0.1667, 0.1667, 0.1631], ["Si", 0.3333, 0.5, 0.1631], ["Si", 0.5, 0.8333, 0.1631], ["Si", 0.5, 0.3333, 0.1631], ["Si", 0.6667, 0.6667, 0.1631], ["Si", 0.8333, 0.0, 0.1631], ["Si", 0.6667, 0.1667, 0.1631], ["Si", 0.8333, 0.5, 0.1631], ["Si", 0.0, 0.8333, 0.1631], ["Si", 0.0, 0.3333, 0.1631], ["C", 1.0, 0.5, 0.1766], ["C", 0.1667, 0.8333, 0.1766], ["C", 0.0, 0.0, 0.1766], ["C", 0.1667, 0.3333, 0.1766], ["C", 0.3333, 0.6667, 0.1766], ["C", 0.3333, 0.1667, 0.1766], ["C", 0.5, 0.5, 0.1766], ["C", 0.6667, 0.8333, 0.1766], ["C", 0.5, 1.0, 0.1766], ["C", 0.6667, 0.3333, 0.1766], ["C", 0.8333, 0.6667, 0.1766], ["C", 0.8333, 0.1667, 0.1766], ["Si", 1.0, 0.5, 0.2175], ["Si", 0.1667, 0.8333, 0.2175], ["Si", 0.0, 0.0, 0.2175], ["Si", 0.1667, 0.3333, 0.2175], ["Si", 0.3333, 0.6667, 0.2175], ["Si", 0.3333, 0.1667, 0.2175], ["Si", 0.5, 0.5, 0.2175], ["Si", 0.6667, 0.8333, 0.2175], ["Si", 0.5, 1.0, 0.2175], ["Si", 0.6667, 0.3333, 0.2175], ["Si", 0.8333, 0.6667, 0.2175], ["Si", 0.8333, 0.1667, 0.2175], ["C", 0.1667, 0.6667, 0.2311], ["C", 0.3333, 0.0, 0.2311], ["C", 0.1667, 0.1667, 0.2311], ["C", 0.3333, 0.5, 0.2311], ["C", 0.5, 0.8333, 0.2311], ["C", 0.5, 0.3333, 0.2311], ["C", 0.6667, 0.6667, 0.2311], ["C", 0.8333, 0.0, 0.2311], ["C", 0.6667, 0.1667, 0.2311], ["C", 0.8333, 0.5, 0.2311], ["C", 0.0, 0.8333, 0.2311], ["C", 0.0, 0.3333, 0.2311], ["H", 0.1667, 0.6667, 0.2542], ["H", 0.3333, 0.0, 0.2542], ["H", 0.1667, 0.1667, 0.2542], ["H", 0.3333, 0.5, 0.2542], ["H", 0.5, 0.8333, 0.2542], ["H", 0.5, 0.3333, 0.2542], ["H", 0.6667, 0.6667, 0.2542], ["H", 0.8333, 0.0, 0.2542], ["H", 0.6667, 0.1667, 0.2542], ["H", 0.8333, 0.5, 0.2542], ["H", 0.0, 0.8333, 0.2542], ["H", 0.0, 0.3333, 0.2542], ["O", 0.2037, 0.6477, 0.9067], ["Hf", 0.9998, 0.1624, 0.6532], ["Hf", 0.7926, 0.5565, 0.8246], ["O", 0.5789, 0.7913, 0.746], ["Hf", 0.951, 0.1723, 0.7727], ["O", 0.5053, 0.9884, 0.6254], ["O", 0.6259, 0.4135, 0.8493], ["O", 0.9918, 0.3402, 0.9229], ["O", 0.0267, 0.6865, 0.6767], ["O", 0.2531, 0.6518, 0.693], ["O", 0.144, 0.3315, 0.627], ["Hf", 0.8027, 0.451, 0.7561], ["O", 0.2951, 0.7728, 0.8592], ["O", 0.5639, 0.6086, 0.8947], ["Tm", 0.5054, 0.4465, 0.7549], ["Hf", 0.613, 0.9708, 0.9367], ["Hf", 0.6852, 0.9967, 0.8274], ["O", 0.6063, 0.3312, 0.733], ["O", 0.8214, 0.0858, 0.6799], ["Tm", 0.594, 0.2481, 0.8809], ["O", 0.1365, 0.4449, 0.8612], ["O", 0.6509, 0.8444, 0.9643], ["O", 0.8166, 0.1425, 0.9639], ["O", 0.7021, 0.3371, 0.9648], ["O", 0.7956, 0.7327, 0.8115], ["Hf", 0.5056, 0.309, 0.6529], ["O", 0.1059, 0.3391, 0.6811], ["O", 0.3257, 0.6609, 0.966], ["O", 0.3138, 0.0648, 0.8045], ["O", 0.3943, 0.1377, 0.8576], ["O", 0.4758, 0.9129, 0.8036], ["Tm", 0.4549, 0.2914, 0.8201], ["O", 0.4025, 0.0364, 0.7516], ["Hf", 0.2404, 0.4141, 0.8242], ["O", 0.8573, 0.3723, 0.6836], ["O", 0.5536, 0.1434, 0.6729], ["O", 0.4768, 0.9917, 0.9667], ["O", 0.4, 0.5902, 0.842], ["O", 0.6291, 0.0758, 0.7224], ["O", 0.0793, 0.3367, 0.7957], ["Hf", 0.3488, 0.0453, 0.9375], ["O", 0.8716, 0.1568, 0.8423], ["Tm", 0.1707, 0.5328, 0.6549], ["Hf", 0.7074, 0.8194, 0.8916], ["Hf", 0.2138, 0.2699, 0.7077], ["O", 0.9725, 0.5606, 0.7309], ["O", 0.8153, 0.3262, 0.8896], ["O", 0.9188, 0.6031, 0.7877], ["Hf", 0.2195, 0.0358, 0.7667], ["O", 0.5111, 0.4959, 0.6293], ["O", 0.8392, 0.6691, 0.9654], ["O", 0.3618, 0.2189, 0.9091], ["Hf", 0.9807, 0.1501, 0.9368], ["O", 0.9992, 0.9986, 0.9632], ["O", 0.5738, 0.0641, 0.8506], ["O", 0.2346, 0.9401, 0.697], ["Hf", 0.8352, 0.4266, 0.9299], ["O", 0.6464, 0.397, 0.7917], ["O", 0.1599, 0.8512, 0.6282], ["O", 0.528, 0.085, 0.9164], ["O", 0.8184, 0.1444, 0.628], ["Hf", 0.8886, 0.7702, 0.7733], ["O", 0.0106, 0.0087, 0.6277], ["Hf", 0.9869, 0.8069, 0.938], ["Hf", 0.8536, 0.5174, 0.6582], ["O", 0.2943, 0.2152, 0.7432], ["O", 0.0097, 0.0102, 0.7762], ["O", 0.3349, 0.6609, 0.6272], ["O", 0.9918, 0.5042, 0.6274], ["O", 0.7918, 0.0364, 0.912], ["O", 0.6901, 0.8507, 0.8516], ["O", 0.1498, 0.9136, 0.8551], ["Hf", 0.0838, 0.8995, 0.664], ["O", 0.3409, 0.1757, 0.9661], ["O", 0.7334, 0.6167, 0.7503], ["O", 0.0897, 0.8357, 0.7524], ["O", 0.2391, 0.2505, 0.8446], ["O", 0.3056, 0.4707, 0.9126], ["O", 0.0667, 0.1647, 0.8964], ["Hf", 0.5309, 0.9385, 0.7603], ["O", 0.8699, 0.8211, 0.6739], ["O", 0.0069, 0.5077, 0.9643], ["O", 0.5671, 0.791, 0.6788], ["O", 0.498, 0.4943, 0.9634], ["Hf", 0.9659, 0.2755, 0.8764], ["O", 0.684, 0.3498, 0.6275], ["Hf", 0.6853, 0.701, 0.6564], ["O", 0.3922, 0.2634, 0.6895], ["Hf", 0.1833, 0.5172, 0.939], ["O", 0.7418, 0.0315, 0.7844], ["O", 0.338, 0.7771, 0.74], ["O", 0.3831, 0.4081, 0.7946], ["Hf", 0.4803, 0.4389, 0.9225], ["O", 0.345, 0.1793, 0.6271], ["Hf", 0.8446, 0.2282, 0.7116], ["Hf", 0.468, 0.1422, 0.7132], ["O", 0.5201, 0.818, 0.906], ["O", 0.8454, 0.2833, 0.7545], ["O", 0.9499, 0.605, 0.8527], ["Hf", 0.2071, 0.1037, 0.8762], ["O", 0.1463, 0.3191, 0.9641], ["O", 0.175, 0.8614, 0.9644], ["O", 0.8252, 0.663, 0.6272], ["O", 0.1077, 0.0973, 0.68], ["Hf", 0.1029, 0.7316, 0.8787], ["Hf", 0.628, 0.9981, 0.6572], ["Hf", 0.3614, 0.6327, 0.8807], ["O", 0.8932, 0.8505, 0.9068], ["Hf", 0.364, 0.9558, 0.8357], ["O", 0.6716, 0.8434, 0.6274], ["Hf", 0.1492, 0.7363, 0.7177], ["Hf", 0.4364, 0.6918, 0.7143], ["O", 0.6678, 0.5086, 0.6727], ["O", 0.1775, 0.9298, 0.9104], ["O", 0.9599, 0.6336, 0.9156], ["O", 0.6526, 0.416, 0.9146], ["O", 0.3775, 0.4838, 0.721], ["O", 0.0143, 0.2033, 0.7306]]}, "structure_after_r2scan": {"lattice_angstrom": [[9.228, 5.328, 0.0], [-9.228, 5.328, 0.0], [0.0, 0.0, 46.304]], "sites_fractional": [["Si", 0.9991, 0.502, 0.5911], ["Si", 0.1668, 0.8361, 0.5929], ["Si", 0.002, 0.9998, 0.5915], ["Si", 0.1645, 0.3337, 0.5916], ["Si", 0.3344, 0.6663, 0.5926], ["Si", 0.3354, 0.1677, 0.5917], ["Si", 0.5003, 0.4986, 0.5932], ["Si", 0.6673, 0.8349, 0.5913], ["Si", 0.4989, 0.9972, 0.5908], ["Si", 0.6711, 0.3355, 0.5914], ["Si", 0.8327, 0.6671, 0.5913], ["Si", 0.83, 0.163, 0.5918], ["C", 0.1676, 0.6686, 0.579], ["C", 0.3333, 0.0003, 0.5785], ["C", 0.1678, 0.1679, 0.5786], ["C", 0.3337, 0.4985, 0.579], ["C", 0.5001, 0.8318, 0.5778], ["C", 0.5026, 0.3344, 0.5785], ["C", 0.6653, 0.6665, 0.5788], ["C", 0.835, 0.0002, 0.5781], ["C", 0.6666, 0.1667, 0.5784], ["C", 0.8342, 0.5018, 0.5777], ["C", 0.9996, 0.8332, 0.5783], ["C", 0.997, 0.3327, 0.5786], ["Si", 0.167, 0.6674, 0.5379], ["Si", 0.3331, 0.9998, 0.5376], ["Si", 0.167, 0.167, 0.5376], ["Si", 0.3337, 0.4996, 0.5379], ["Si", 0.4997, 0.8325, 0.5374], ["Si", 0.5004, 0.3336, 0.5377], ["Si", 0.6659, 0.6664, 0.5377], ["Si", 0.8336, 0.9999, 0.5374], ["Si", 0.6667, 0.1668, 0.5375], ["Si", 0.8335, 0.5004, 0.5372], ["Si", 0.9999, 0.8332, 0.5376], ["Si", 0.9992, 0.333, 0.5376], ["C", 0.1667, 0.5, 0.524], ["C", 0.3333, 0.8333, 0.524], ["C", 0.1667, 1.0, 0.524], ["C", 0.3333, 0.3333, 0.524], ["C", 0.5, 0.6667, 0.524], ["C", 0.5, 0.1667, 0.524], ["C", 0.6667, 0.5, 0.524], ["C", 0.8333, 0.8333, 0.524], ["C", 0.6667, 1.0, 0.524], ["C", 0.8333, 0.3333, 0.524], ["C", 0.0, 0.6667, 0.524], ["C", 0.0, 0.1667, 0.524], ["Si", 0.1667, 0.5, 0.4831], ["Si", 0.3333, 0.8333, 0.4831], ["Si", 0.1667, 1.0, 0.4831], ["Si", 0.3333, 0.3333, 0.4831], ["Si", 0.5, 0.6667, 0.4831], ["Si", 0.5, 0.1667, 0.4831], ["Si", 0.6667, 0.5, 0.4831], ["Si", 0.8333, 0.8333, 0.4831], ["Si", 0.6667, 1.0, 0.4831], ["Si", 0.8333, 0.3333, 0.4831], ["Si", 0.0, 0.6667, 0.4831], ["Si", 0.0, 0.1667, 0.4831], ["C", 0.1667, 0.6667, 0.4695], ["C", 0.3333, 0.0, 0.4695], ["C", 0.1667, 0.1667, 0.4695], ["C", 0.3333, 0.5, 0.4695], ["C", 0.5, 0.8333, 0.4695], ["C", 0.5, 0.3333, 0.4695], ["C", 0.6667, 0.6667, 0.4695], ["C", 0.8333, 0.0, 0.4695], ["C", 0.6667, 0.1667, 0.4695], ["C", 0.8333, 0.5, 0.4695], ["C", 0.0, 0.8333, 0.4695], ["C", 0.0, 0.3333, 0.4695], ["Si", 0.1667, 0.6667, 0.4287], ["Si", 0.3333, 0.0, 0.4287], ["Si", 0.1667, 0.1667, 0.4287], ["Si", 0.3333, 0.5, 0.4287], ["Si", 0.5, 0.8333, 0.4287], ["Si", 0.5, 0.3333, 0.4287], ["Si", 0.6667, 0.6667, 0.4287], ["Si", 0.8333, 0.0, 0.4287], ["Si", 0.6667, 0.1667, 0.4287], ["Si", 0.8333, 0.5, 0.4287], ["Si", 0.0, 0.8333, 0.4287], ["Si", 0.0, 0.3333, 0.4287], ["C", 1.0, 0.5, 0.4152], ["C", 0.1667, 0.8333, 0.4152], ["C", 0.0, 0.0, 0.4152], ["C", 0.1667, 0.3333, 0.4152], ["C", 0.3333, 0.6667, 0.4152], ["C", 0.3333, 0.1667, 0.4152], ["C", 0.5, 0.5, 0.4152], ["C", 0.6667, 0.8333, 0.4152], ["C", 0.5, 1.0, 0.4152], ["C", 0.6667, 0.3333, 0.4152], ["C", 0.8333, 0.6667, 0.4152], ["C", 0.8333, 0.1667, 0.4152], ["Si", 1.0, 0.5, 0.3743], ["Si", 0.1667, 0.8333, 0.3743], ["Si", 0.0, 0.0, 0.3743], ["Si", 0.1667, 0.3333, 0.3743], ["Si", 0.3333, 0.6667, 0.3743], ["Si", 0.3333, 0.1667, 0.3743], ["Si", 0.5, 0.5, 0.3743], ["Si", 0.6667, 0.8333, 0.3743], ["Si", 0.5, 1.0, 0.3743], ["Si", 0.6667, 0.3333, 0.3743], ["Si", 0.8333, 0.6667, 0.3743], ["Si", 0.8333, 0.1667, 0.3743], ["C", 0.1667, 0.6667, 0.3607], ["C", 0.3333, 0.0, 0.3607], ["C", 0.1667, 0.1667, 0.3607], ["C", 0.3333, 0.5, 0.3607], ["C", 0.5, 0.8333, 0.3607], ["C", 0.5, 0.3333, 0.3607], ["C", 0.6667, 0.6667, 0.3607], ["C", 0.8333, 0.0, 0.3607], ["C", 0.6667, 0.1667, 0.3607], ["C", 0.8333, 0.5, 0.3607], ["C", 0.0, 0.8333, 0.3607], ["C", 0.0, 0.3333, 0.3607], ["H", 0.1667, 0.6667, 0.3376], ["H", 0.3333, 0.0, 0.3376], ["H", 0.1667, 0.1667, 0.3376], ["H", 0.3333, 0.5, 0.3376], ["H", 0.5, 0.8333, 0.3376], ["H", 0.5, 0.3333, 0.3376], ["H", 0.6667, 0.6667, 0.3376], ["H", 0.8333, 0.0, 0.3376], ["H", 0.6667, 0.1667, 0.3376], ["H", 0.8333, 0.5, 0.3376], ["H", 0.0, 0.8333, 0.3376], ["H", 0.0, 0.3333, 0.3376], ["Si", 0.0001, 0.502, 0.9999], ["Si", 0.1689, 0.8376, 0.0003], ["Si", 0.9994, 0.9987, 1.0], ["Si", 0.1635, 0.3299, 0.9999], ["Si", 0.3334, 0.6664, 0.0008], ["Si", 0.3363, 0.1703, 0.001], ["Si", 0.5003, 0.4987, 0.9986], ["Si", 0.6632, 0.8329, 0.9991], ["Si", 0.4949, 0.9976, 0.0021], ["Si", 0.6729, 0.3334, 0.999], ["Si", 0.8317, 0.6647, 0.0004], ["Si", 0.8287, 0.1619, 0.9996], ["C", 0.1668, 0.6687, 0.0133], ["C", 0.3321, 0.0018, 0.0147], ["C", 0.1659, 0.1657, 0.0133], ["C", 0.3321, 0.4971, 0.0129], ["C", 0.4986, 0.8324, 0.0142], ["C", 0.5048, 0.3354, 0.013], ["C", 0.6651, 0.6666, 0.0126], ["C", 0.8329, 0.9982, 0.0132], ["C", 0.665, 0.164, 0.0135], ["C", 0.8345, 0.5006, 0.0138], ["C", 0.9995, 0.8332, 0.0133], ["C", 0.9969, 0.3318, 0.0128], ["Si", 0.1664, 0.6672, 0.0542], ["Si", 0.3329, 0.0001, 0.0549], ["Si", 0.1663, 0.1664, 0.0543], ["Si", 0.3332, 0.4991, 0.054], ["Si", 0.4999, 0.833, 0.0546], ["Si", 0.5015, 0.3341, 0.0539], ["Si", 0.666, 0.6665, 0.0538], ["Si", 0.8332, 0.9994, 0.0541], ["Si", 0.6666, 0.1664, 0.0543], ["Si", 0.8334, 0.4999, 0.0543], ["Si", 0.9999, 0.8334, 0.0543], ["Si", 0.9991, 0.3329, 0.054], ["C", 0.1667, 0.5, 0.0679], ["C", 0.3333, 0.8333, 0.0679], ["C", 0.1667, 1.0, 0.0679], ["C", 0.3333, 0.3333, 0.0679], ["C", 0.5, 0.6667, 0.0679], ["C", 0.5, 0.1667, 0.0679], ["C", 0.6667, 0.5, 0.0679], ["C", 0.8333, 0.8333, 0.0679], ["C", 0.6667, 1.0, 0.0679], ["C", 0.8333, 0.3333, 0.0679], ["C", 0.0, 0.6667, 0.0679], ["C", 0.0, 0.1667, 0.0679], ["Si", 0.1667, 0.5, 0.1088], ["Si", 0.3333, 0.8333, 0.1088], ["Si", 0.1667, 1.0, 0.1088], ["Si", 0.3333, 0.3333, 0.1088], ["Si", 0.5, 0.6667, 0.1088], ["Si", 0.5, 0.1667, 0.1088], ["Si", 0.6667, 0.5, 0.1088], ["Si", 0.8333, 0.8333, 0.1088], ["Si", 0.6667, 1.0, 0.1088], ["Si", 0.8333, 0.3333, 0.1088], ["Si", 0.0, 0.6667, 0.1088], ["Si", 0.0, 0.1667, 0.1088], ["C", 0.1667, 0.6667, 0.1224], ["C", 0.3333, 0.0, 0.1224], ["C", 0.1667, 0.1667, 0.1224], ["C", 0.3333, 0.5, 0.1224], ["C", 0.5, 0.8333, 0.1224], ["C", 0.5, 0.3333, 0.1224], ["C", 0.6667, 0.6667, 0.1224], ["C", 0.8333, 0.0, 0.1224], ["C", 0.6667, 0.1667, 0.1224], ["C", 0.8333, 0.5, 0.1224], ["C", 0.0, 0.8333, 0.1224], ["C", 0.0, 0.3333, 0.1224], ["Si", 0.1667, 0.6667, 0.1631], ["Si", 0.3333, 0.0, 0.1631], ["Si", 0.1667, 0.1667, 0.1631], ["Si", 0.3333, 0.5, 0.1631], ["Si", 0.5, 0.8333, 0.1631], ["Si", 0.5, 0.3333, 0.1631], ["Si", 0.6667, 0.6667, 0.1631], ["Si", 0.8333, 0.0, 0.1631], ["Si", 0.6667, 0.1667, 0.1631], ["Si", 0.8333, 0.5, 0.1631], ["Si", 0.0, 0.8333, 0.1631], ["Si", 0.0, 0.3333, 0.1631], ["C", 1.0, 0.5, 0.1766], ["C", 0.1667, 0.8333, 0.1766], ["C", 0.0, 0.0, 0.1766], ["C", 0.1667, 0.3333, 0.1766], ["C", 0.3333, 0.6667, 0.1766], ["C", 0.3333, 0.1667, 0.1766], ["C", 0.5, 0.5, 0.1766], ["C", 0.6667, 0.8333, 0.1766], ["C", 0.5, 1.0, 0.1766], ["C", 0.6667, 0.3333, 0.1766], ["C", 0.8333, 0.6667, 0.1766], ["C", 0.8333, 0.1667, 0.1766], ["Si", 1.0, 0.5, 0.2175], ["Si", 0.1667, 0.8333, 0.2175], ["Si", 0.0, 0.0, 0.2175], ["Si", 0.1667, 0.3333, 0.2175], ["Si", 0.3333, 0.6667, 0.2175], ["Si", 0.3333, 0.1667, 0.2175], ["Si", 0.5, 0.5, 0.2175], ["Si", 0.6667, 0.8333, 0.2175], ["Si", 0.5, 1.0, 0.2175], ["Si", 0.6667, 0.3333, 0.2175], ["Si", 0.8333, 0.6667, 0.2175], ["Si", 0.8333, 0.1667, 0.2175], ["C", 0.1667, 0.6667, 0.2311], ["C", 0.3333, 0.0, 0.2311], ["C", 0.1667, 0.1667, 0.2311], ["C", 0.3333, 0.5, 0.2311], ["C", 0.5, 0.8333, 0.2311], ["C", 0.5, 0.3333, 0.2311], ["C", 0.6667, 0.6667, 0.2311], ["C", 0.8333, 0.0, 0.2311], ["C", 0.6667, 0.1667, 0.2311], ["C", 0.8333, 0.5, 0.2311], ["C", 0.0, 0.8333, 0.2311], ["C", 0.0, 0.3333, 0.2311], ["H", 0.1667, 0.6667, 0.2542], ["H", 0.3333, 0.0, 0.2542], ["H", 0.1667, 0.1667, 0.2542], ["H", 0.3333, 0.5, 0.2542], ["H", 0.5, 0.8333, 0.2542], ["H", 0.5, 0.3333, 0.2542], ["H", 0.6667, 0.6667, 0.2542], ["H", 0.8333, 0.0, 0.2542], ["H", 0.6667, 0.1667, 0.2542], ["H", 0.8333, 0.5, 0.2542], ["H", 0.0, 0.8333, 0.2542], ["H", 0.0, 0.3333, 0.2542], ["O", 0.2046, 0.6448, 0.9067], ["Hf", 0.0046, 0.1605, 0.6531], ["Hf", 0.8027, 0.5528, 0.8243], ["O", 0.5831, 0.7855, 0.7467], ["Hf", 0.9615, 0.173, 0.7728], ["O", 0.508, 0.9888, 0.6256], ["O", 0.6354, 0.41, 0.8487], ["O", 0.9949, 0.3391, 0.9227], ["O", 0.0352, 0.6847, 0.6758], ["O", 0.2594, 0.6487, 0.6931], ["O", 0.145, 0.3316, 0.6273], ["Hf", 0.8147, 0.4519, 0.7558], ["O", 0.2999, 0.7743, 0.8596], ["O", 0.5665, 0.607, 0.8941], ["Tm", 0.5183, 0.4535, 0.7549], ["Hf", 0.614, 0.9691, 0.9368], ["Hf", 0.6944, 0.0017, 0.8273], ["O", 0.6188, 0.3378, 0.7324], ["O", 0.8275, 0.084, 0.68], ["Tm", 0.5968, 0.2464, 0.8815], ["O", 0.146, 0.4449, 0.8611], ["O", 0.6516, 0.8433, 0.9642], ["O", 0.8183, 0.142, 0.9637], ["O", 0.703, 0.335, 0.9646], ["O", 0.8077, 0.7298, 0.8119], ["Hf", 0.5088, 0.3091, 0.6524], ["O", 0.1046, 0.335, 0.6823], ["O", 0.3275, 0.6606, 0.9658], ["O", 0.321, 0.0626, 0.8041], ["O", 0.3987, 0.1361, 0.8574], ["O", 0.4851, 0.9165, 0.8033], ["Tm", 0.4628, 0.2903, 0.8198], ["O", 0.414, 0.0388, 0.7512], ["Hf", 0.2526, 0.419, 0.8239], ["O", 0.8673, 0.3732, 0.6824], ["O", 0.5629, 0.1433, 0.6729], ["O", 0.4776, 0.991, 0.9665], ["O", 0.4083, 0.5981, 0.8416], ["O", 0.6446, 0.0815, 0.7231], ["O", 0.0927, 0.338, 0.795], ["Hf", 0.3495, 0.0438, 0.9378], ["O", 0.8784, 0.1683, 0.8411], ["Tm", 0.1664, 0.5305, 0.6552], ["Hf", 0.7098, 0.8191, 0.8914], ["Hf", 0.2233, 0.2699, 0.7078], ["O", 0.9805, 0.5616, 0.7298], ["O", 0.8201, 0.3273, 0.8897], ["O", 0.9312, 0.6012, 0.7876], ["Hf", 0.2304, 0.0371, 0.7663], ["O", 0.5125, 0.4942, 0.6291], ["O", 0.8399, 0.6663, 0.9651], ["O", 0.3674, 0.22, 0.9086], ["Hf", 0.9808, 0.1486, 0.9366], ["O", 0.9992, 0.998, 0.9632], ["O", 0.5807, 0.0661, 0.8504], ["O", 0.2382, 0.9381, 0.6968], ["Hf", 0.8389, 0.4286, 0.93], ["O", 0.655, 0.3966, 0.7909], ["O", 0.1625, 0.8505, 0.6277], ["O", 0.5249, 0.0783, 0.9158], ["O", 0.8211, 0.1431, 0.6278], ["Hf", 0.9024, 0.7713, 0.7738], ["O", 0.0108, 0.0069, 0.6273], ["Hf", 0.9885, 0.8069, 0.9385], ["Hf", 0.8566, 0.5185, 0.6581], ["O", 0.3046, 0.2184, 0.7434], ["O", 0.0199, 0.0098, 0.7759], ["O", 0.3315, 0.6577, 0.6273], ["O", 0.9913, 0.5044, 0.6269], ["O", 0.7924, 0.0353, 0.9118], ["O", 0.7062, 0.8598, 0.8514], ["O", 0.1531, 0.9142, 0.855], ["Hf", 0.091, 0.8995, 0.6636], ["O", 0.3422, 0.1759, 0.9658], ["O", 0.7485, 0.6216, 0.7502], ["O", 0.1029, 0.8355, 0.7527], ["O", 0.2522, 0.256, 0.8444], ["O", 0.3088, 0.4692, 0.9128], ["O", 0.0679, 0.1634, 0.8957], ["Hf", 0.5428, 0.9402, 0.76], ["O", 0.8767, 0.8191, 0.6734], ["O", 0.0088, 0.5078, 0.9641], ["O", 0.5745, 0.7932, 0.679], ["O", 0.4998, 0.4946, 0.9633], ["Hf", 0.9721, 0.2785, 0.8764], ["O", 0.6853, 0.3481, 0.6273], ["Hf", 0.6897, 0.7011, 0.6564], ["O", 0.4003, 0.2618, 0.6896], ["Hf", 0.1861, 0.5154, 0.9392], ["O", 0.7517, 0.0344, 0.7841], ["O", 0.3485, 0.7811, 0.7393], ["O", 0.3973, 0.415, 0.7947], ["Hf", 0.4832, 0.4392, 0.9226], ["O", 0.3471, 0.1785, 0.6271], ["Hf", 0.8653, 0.2339, 0.7108], ["Hf", 0.4852, 0.1483, 0.7134], ["O", 0.5228, 0.8159, 0.9059], ["O", 0.8614, 0.2878, 0.7539], ["O", 0.9611, 0.6045, 0.8523], ["Hf", 0.2125, 0.105, 0.876], ["O", 0.1469, 0.3181, 0.964], ["O", 0.1762, 0.8616, 0.9644], ["O", 0.8258, 0.6614, 0.6269], ["O", 0.1174, 0.0994, 0.6792], ["Hf", 0.1078, 0.7336, 0.8791], ["Hf", 0.6351, 0.9993, 0.6565], ["Hf", 0.3629, 0.6311, 0.8807], ["O", 0.8935, 0.8511, 0.9075], ["Hf", 0.3717, 0.9555, 0.8358], ["O", 0.6738, 0.8414, 0.6272], ["Hf", 0.1593, 0.738, 0.7172], ["Hf", 0.4438, 0.6926, 0.7141], ["O", 0.6708, 0.5088, 0.6726], ["O", 0.1784, 0.9312, 0.9105], ["O", 0.9622, 0.6352, 0.9152], ["O", 0.6566, 0.4176, 0.9146], ["O", 0.3866, 0.4846, 0.7201], ["O", 0.0258, 0.1997, 0.731]]}, "definitions": "The barrier for holes is the channel's valence edge less the insulator's, and that for electrons is the insulator's conduction edge less the channel's. By our own rule, the glass's valence edge passes over one filled level for every 20 anions, which in oxides usually puts it 0.2 to 0.7 eV under the highest, and with nitrogen can put it further. Its conduction edge passes over up to as many empty levels that are spread over fewer than ten atoms.", "run_times": ["r²SCAN and HSE06 on the channel's crystal in our DFT code (8 atoms): 8 s on 16 vCPUs (Intel Xeon).", "melt, quench and vibrations of the glass with PET-MAD, 6 runs (106 atoms): 1,986 to 2,251 s each on 4 vCPUs (AMD EPYC).", "r²SCAN relaxation of the glass in our DFT code, 6 runs (106 atoms): 213 to 810 s each on 16 vCPUs (AMD EPYC, Intel Xeon).", "levels of the glass in our DFT code, once with HSE06 and twice with dielectric-dependent PBE0, 6 runs (106 atoms): 457 to 835 s each on 16 vCPUs (AMD EPYC, Intel Xeon).", "melt and quench of the insulator on the channel with PET-MAD, 10 runs (286 atoms): 1,159 to 1,837 s each on 16 vCPUs (AMD EPYC).", "r²SCAN relaxation of the stack in our DFT code, 10 runs (382 atoms): 309 to 1,079 s each on 16 vCPUs (AMD EPYC, Intel Xeon)."]}